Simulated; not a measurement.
{"formula": "KAuCl2", "space_group": "R-3m", "property": "refractive index and optical absorption", "method": {"name": "r²SCAN+rVV10 by independent particles, moved to HSE06's gap, without excitons, local fields, phonons or spin–orbit coupling", "program": "dft", "known_error": "In our tests on 54 crystals with direct gaps over 1.2 eV, it missed the refractive index measured below the gap by 3% on average, while Abbe numbers were about a quarter too high, and absorption near the edge was often only half the measured."}, "notes": ["If p, d or f levels of Au form a band edge, spin–orbit coupling mixes them, which can brighten a weak or forbidden transition, though not one that parity forbids, and can shrink the spread between polarisations.", "The onsets rest on HSE06's gap, which is too narrow in such halides, and leave out excitons, which lower a real edge and so take back part of that error. In our tests on five, that gap lay from 1.5 eV under the measured edge of absorption to 0.3 above it.", "The remaining notes are on the crystal's structure and ground state.", "In our tests on compounds of Rh, Ir, Pd, Pt or Au with oxygen or a halogen, the gap in r²SCAN+rVV10 was typically 30 to 50% narrower than HSE06's, which may itself be too wide.", "With spin–orbit coupling a gap in r²SCAN+rVV10 is usually too narrow, so it needn't be nearer the real one than the gap without."], "caution": "Some of these results are doubtful; see the notes after them.", "values": {"refractive_index_at_long_wavelengths": 1.62, "electronic_permittivity": 2.63, "refractive_index_at_589_nm": 1.65, "refractive_index_at_589_nm_by_polarisation": {"across c": 1.58, "along c": 1.77}, "birefringence_at_long_wavelengths": 0.176, "birefringence_at_589_nm": 0.186, "abbe_number": 37, "onset_of_direct_absorption_at_1_per_μm_eV": 5.62, "onset_above_band_gap_eV": 0.65, "onset_of_direct_absorption_at_10_per_μm_eV": 6.03, "direct_absorption_at_589_nm_per_μm": 0, "efficiency_of_an_ideal_solar_cell_0.5_μm_thick_by_direct_absorption_percent": 0.0}, "structure": {"cell": {"a": 4.718, "c": 22.251}, "sites": [["K", "3a", 0, 0, 0], ["Au", "3b", 0, 0, 0.5], ["Cl", "6c", 0, 0, 0.398]], "relaxed_in": "r²SCAN+rVV10", "starting_structure": "a calculated one from the Open Quantum Materials Database"}, "ground_state": {"method": "r²SCAN+rVV10", "program": "dft", "energy_above_hull_meV_per_atom": 122, "magnetic_order": "none"}, "notes_on_the_results": {"notes": ["Every transition is moved up by 1.12 eV, which makes the least direct gap 5.27 eV, as in HSE06. The band gap in HSE06 is 4.97 eV, and without phonons nothing is absorbed between the two.", "The transition across r²SCAN+rVV10's least direct gap, at Γ, is forbidden or nearly so: its Kane energy 2|p|²/m is under 0.01 eV. The first transition at that point whose mean Kane energy is 1 eV or more lies 1.35 eV higher.", "Direct absorption that is under 1 per μm, but can still matter in a thick piece, begins at the least direct gap of 5.27 eV.", "Some polarisation reaches 1 per μm at 5.57 eV, and at 5.73 eV all of them do, a spread of 0.17 eV. By axis, it is first reached at 5.57 eV across c and 5.73 eV along c.", "Up to 12 eV, the mean ε₂, smoothed by 0.1 eV, has peaks of 2.5 at 6.4 eV, 4.8 at 8.6 eV, 3.0 at 9.4 eV and 2.9 at 10.2 eV.", "Spin–orbit coupling, which is left out, narrows the least direct gap by 0.30 eV, and may move the onsets by as much."]}, "run_times": {"this_property": ["HSE06 single point (4 atoms, 32 k-points): 8 s on 16 vCPUs (Intel Xeon).", "r²SCAN+rVV10 single point with independent-particle optics (4 atoms, 108 k-points, 46 bands, k·p interpolation between the k-points): 15 s on 4 vCPUs (Intel Xeon).", "r²SCAN+rVV10 single point with independent-particle optics (4 atoms, 108 k-points, 1 k-point for the optics, 13 empty bands): 11 s on 4 vCPUs (Intel Xeon).", "Together these used 3.9 vCPU-minutes."]}}